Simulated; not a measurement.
{"material": "amorphous SiO₂/largely crystalline HfO₂ with an oxide layer of Li", "family": "dipole layers between amorphous silica and largely crystalline hafnia", "design": {"dopant": "Li", "codopant": null, "share": 50}, "added_cations_1e14_per_cm2": {"Li": 7.26}, "method": "Learned potentials made this structure. NEP89 quenched the two films, and PET-MAD relaxed them, and then, with every mass set to 25 u, melted the middle of the stack at 5000 K, held it at 3200 K for 4.5 ps, cooled it to 1400 K in 9 ps and then to 100 K, and relaxed it. r²SCAN at 500 eV (PAW, Γ point, dipole correction) then relaxed it for up to 12 steps, towards 0.12 eV/Å. Atoms tagged 0 stayed where the potentials put them, and those tagged 2 moved as one body. The undoped stacks' and crystalline oxides' values were calculated beforehand in the DFT code, with the same PAW files. A threshold shift is the vacuum step of a blank, which is the same stack with a layer of HfO₂, less this stack's.", "check_against_measurements": "This method missed its check: for six elements, differences between mean shifts were 0.32 V off, where 0.25 was allowed and predicting no change gives 0.44. That supports a large change's direction, and not its size. The other quantities are unchecked. No measured shift was compared for Li.", "limits": "There is no silicon channel, gate metal or fixed charge, and the layer was put at the interface by hand. The potentials have no explicit long-range electrostatics. PET-MAD's energies favour large dipoles more than r²SCAN's do, so it probably exaggerates differences between layers. The slab's free faces can set its gap. The melt's height is fixed by an assumed volume for each oxide, which the added thickness mostly repeats.", "note": "This is one small glass. Its step scatters from glass to glass by 0.6 to 1.2 V, depending on the layer, so only the mean of many is a prediction. A state's shares are as the DFT code divides it among the atoms, and another division would give other shares.", "zero_of_the_shifts": "The blank only adds HfO₂ to HfO₂, which should shift nothing, yet its vacuum step lies 0.26 ± 0.05 V from that of the stack with no layer, for an unknown cause. So the zero of these shifts is unsure by about that much, and those from the blank were mostly more negative than the measured ones.", "threshold_shift_of_all_cells_V": {"mean": -0.852, "standard_error": 0.079, "cells": 126, "mean_from_the_stack_with_no_layer": -0.586}, "r2SCAN": {"vacuum_step_hafnia_less_silica_eV": -0.239, "slab_gap_eV": 3.9, "highest_filled_state_shares": {"O": 0.93, "Si": 0.0, "Hf": 0.05, "Li": 0.02}, "lowest_empty_state_shares": {"O": 0.37, "Si": 0.0, "Hf": 0.61, "Li": 0.02}, "threshold_shift_V": -1.406, "largest_force_left_eV_per_angstrom": 0.164, "dopants": {"Li": {"effective_coordination_number": 3.15, "oxygen_bond_angstrom": 1.977, "share_of_its_oxygens_on_Si": 0.65, "share_of_its_oxygens_on_Hf": 0.7}}, "Si_O_Si_bridges": 42, "oxygens_on_one_Si": 13, "O_O_bonds": 0}, "structure_from_the_learned_potentials": {"cell_angstrom": [10.5, 10.5, 27.0], "elements": "O O O O O O Si Si Si O O O Si O Si Si Si Si O O O O O Si O O O Si O O Si O O O Si O O O Si O O Si O O O O O Si Si O Si O O O O O Si O O Si O Si O Si Si Si O O Si O O O O Hf Hf O Hf Hf O O Hf O O O Hf O O O O O O O Hf O Hf O O O O O Hf Hf O O O Hf Hf Hf O Hf O Hf O O O Hf O Hf O O O O O Hf O O O O O Hf O O Hf O Hf O O O Hf O O Hf Hf O Li Li Li O O Li O Li O Li Li Li", "tags": "110011000000110100011000011101011011011011000001000010111000010101010111122221121222212121222121212221222112111121121212212111122212111111112212111111111111", "positions_angstrom": [[0.214, 5.811, 12.295], [3.051, 5.849, 10.81], [2.245, 6.961, 5.948], [9.739, 0.756, 5.161], [9.716, 1.633, 9.569], [7.527, 8.529, 13.201], [4.377, 3.445, 6.729], [8.325, 4.834, 6.51], [2.793, 5.748, 6.876], [3.972, 4.904, 6.097], [1.731, 2.239, 8.799], [9.006, 8.667, 5.489], [8.784, 0.676, 10.531], [8.674, 0.275, 14.199], [6.05, 4.673, 8.737], [8.7, 9.125, 14.15], [5.438, 9.182, 6.566], [8.047, 7.608, 6.286], [8.058, 1.578, 6.932], [1.243, 1.671, 11.262], [3.961, 8.139, 10.24], [2.16, 9.079, 7.699], [0.265, 2.458, 6.738], [9.608, 6.411, 8.521], [4.755, 3.789, 8.29], [6.879, 3.859, 9.893], [2.35, 7.086, 13.124], [0.986, 0.169, 11.85], [3.973, 8.956, 5.89], [8.701, 4.17, 11.765], [6.451, 1.424, 6.81], [7.635, 10.264, 9.742], [3.513, 4.64, 13.256], [10.213, 9.863, 7.368], [9.932, 5.009, 11.169], [0.364, 3.97, 10.297], [1.187, 9.284, 5.291], [5.492, 6.029, 9.447], [2.768, 3.971, 14.555], [9.506, 5.06, 7.622], [9.416, 6.117, 10.078], [3.414, 6.059, 12.428], [5.422, 9.258, 8.209], [1.712, 4.614, 7.348], [3.032, 2.526, 6.616], [6.487, 8.022, 6.159], [5.645, 2.652, 6.098], [3.987, 6.616, 9.675], [9.346, 2.083, 6.072], [3.34, 6.514, 8.189], [2.411, 8.58, 6.163], [6.914, 4.845, 7.356], [10.034, 8.302, 13.796], [8.411, 7.38, 7.895], [0.767, 9.56, 9.762], [1.225, 0.09, 13.456], [0.587, 2.41, 9.993], [0.404, 7.352, 8.292], [8.251, 6.157, 5.573], [1.647, 2.975, 7.37], [6.047, 0.08, 6.006], [4.037, 9.412, 11.247], [5.942, 1.275, 8.343], [7.35, 3.325, 11.376], [10.173, 9.781, 5.747], [6.064, 10.405, 9.224], [8.738, 3.546, 5.588], [4.997, 10.479, 10.453], [0.667, 8.96, 8.312], [5.693, 8.904, 15.449], [2.51, 9.986, 11.411], [1.41, 4.766, 14.818], [8.343, 8.918, 15.788], [1.94, 4.464, 20.306], [8.937, 4.458, 20.312], [0.188, 0.323, 20.015], [0.193, 7.048, 21.408], [8.921, 0.549, 16.26], [3.206, 10.232, 15.583], [7.191, 5.574, 20.028], [0.535, 6.627, 14.315], [7.191, 0.324, 20.022], [5.442, 5.904, 21.839], [0.172, 3.045, 19.824], [3.689, 1.795, 21.407], [3.886, 6.94, 16.767], [1.938, 0.655, 21.825], [2.492, 2.415, 14.369], [5.437, 3.092, 21.792], [4.893, 1.697, 17.587], [1.948, 8.348, 21.771], [3.707, 8.297, 19.819], [0.184, 1.796, 21.407], [5.969, 6.081, 14.715], [3.698, 7.05, 21.407], [9.129, 7.174, 17.722], [8.944, 8.345, 21.785], [8.911, 9.729, 18.136], [1.944, 5.908, 21.831], [1.931, 3.095, 21.774], [5.443, 9.71, 20.303], [7.39, 8.407, 17.605], [8.94, 0.65, 21.832], [3.692, 0.324, 20.013], [5.448, 8.346, 21.782], [6.818, 2.574, 17.695], [5.029, 10.418, 16.509], [5.443, 4.459, 20.315], [5.644, 9.458, 18.123], [3.454, 3.117, 17.736], [1.798, 4.211, 18.204], [5.169, 5.613, 16.461], [5.434, 0.65, 21.83], [9.448, 5.556, 15.035], [6.752, 6.561, 17.296], [7.187, 1.796, 21.414], [8.805, 1.899, 17.829], [8.939, 9.709, 20.305], [0.25, 10.168, 16.289], [8.946, 5.902, 21.836], [3.697, 3.046, 19.826], [1.016, 7.48, 16.064], [3.695, 5.572, 20.023], [0.212, 8.553, 17.556], [7.849, 1.729, 11.358], [5.266, 4.226, 18.164], [6.866, 0.942, 16.322], [8.93, 3.093, 21.79], [7.185, 3.043, 19.829], [1.941, 9.714, 20.299], [1.974, 9.099, 18.204], [0.189, 5.571, 20.022], [5.804, 7.854, 13.759], [1.952, 1.842, 17.22], [1.568, 0.919, 15.318], [9.334, 4.418, 18.075], [4.939, 6.557, 12.406], [10.29, 2.204, 15.759], [8.466, 5.539, 16.712], [4.561, 9.202, 12.747], [0.187, 8.295, 19.822], [7.195, 7.05, 21.414], [0.166, 2.909, 17.727], [7.197, 8.294, 19.824], [1.145, 7.273, 11.428], [2.728, 8.321, 16.266], [10.256, 3.808, 14.611], [6.376, 3.3, 12.615], [3.794, 4.066, 15.875], [3.2, 7.49, 18.338], [7.138, 3.978, 16.397], [5.621, 4.8, 13.294], [9.826, 10.458, 11.592], [2.91, 9.521, 13.662], [7.337, 1.52, 13.264], [2.337, 0.11, 9.344]]}, "structure_after_r2SCAN": {"cell_angstrom": [10.5, 10.5, 27.0], "elements": "O O O O O O Si Si Si O O O Si O Si Si Si Si O O O O O Si O O O Si O O Si O O O Si O O O Si O O Si O O O O O Si Si O Si O O O O O Si O O Si O Si O Si Si Si O O Si O O O O Hf Hf O Hf Hf O O Hf O O O Hf O O O O O O O Hf O Hf O O O O O Hf Hf O O O Hf Hf Hf O Hf O Hf O O O Hf O Hf O O O O O Hf O O O O O Hf O O Hf O Hf O O O Hf O O Hf Hf O Li Li Li O O Li O Li O Li Li Li", "tags": "110011000000110100011000011101011011011011000001000010111000010101010111122221121222212121222121212221222112111121121212212111122212111111112212111111111111", "positions_angstrom": [[0.176, 5.614, 12.168], [2.877, 5.782, 10.642], [2.245, 6.961, 5.948], [9.739, 0.756, 5.161], [9.674, 1.584, 9.375], [7.3, 8.138, 12.847], [4.377, 3.445, 6.729], [8.325, 4.834, 6.51], [2.793, 5.748, 6.876], [3.972, 4.904, 6.097], [1.731, 2.239, 8.799], [9.006, 8.667, 5.489], [8.753, 0.608, 10.334], [8.397, -0.098, 13.782], [6.05, 4.673, 8.737], [8.495, 8.757, 13.763], [5.438, 9.182, 6.566], [8.047, 7.608, 6.286], [8.058, 1.578, 6.932], [1.046, 1.572, 11.187], [3.984, 8.106, 10.208], [2.16, 9.079, 7.699], [0.265, 2.458, 6.738], [9.608, 6.411, 8.521], [4.755, 3.789, 8.29], [6.905, 3.83, 9.823], [2.149, 6.927, 13.086], [0.97, -0.069, 11.381], [3.973, 8.956, 5.89], [8.662, 4.009, 11.706], [6.451, 1.424, 6.81], [7.718, 10.169, 9.47], [3.133, 4.391, 12.962], [10.213, 9.863, 7.368], [9.841, 4.89, 11.053], [0.256, 3.913, 10.127], [1.187, 9.284, 5.291], [5.469, 5.995, 9.472], [2.418, 3.6, 14.206], [9.506, 5.06, 7.622], [9.325, 6.088, 10.055], [3.104, 5.885, 12.273], [5.422, 9.258, 8.209], [1.712, 4.614, 7.348], [3.032, 2.526, 6.616], [6.487, 8.022, 6.159], [5.645, 2.652, 6.098], [3.949, 6.582, 9.685], [9.346, 2.083, 6.072], [3.34, 6.514, 8.189], [2.411, 8.58, 6.163], [6.914, 4.845, 7.356], [9.833, 7.928, 13.397], [8.411, 7.38, 7.895], [0.83, 9.536, 9.799], [1.161, -0.472, 12.965], [0.506, 2.352, 9.913], [0.404, 7.352, 8.292], [8.251, 6.157, 5.573], [1.647, 2.975, 7.37], [6.047, 0.08, 6.006], [4.08, 9.415, 11.168], [5.942, 1.275, 8.343], [7.299, 3.199, 11.278], [10.173, 9.781, 5.747], [6.128, 10.373, 9.186], [8.738, 3.546, 5.588], [5.28, 10.355, 10.553], [0.667, 8.96, 8.312], [5.604, 8.509, 15.352], [2.724, 10.269, 10.994], [1.041, 4.338, 14.563], [8.168, 8.542, 15.386], [1.508, 4.133, 19.896], [8.505, 4.127, 19.902], [-0.244, -0.008, 19.604], [-0.239, 6.716, 20.997], [8.583, 0.22, 15.851], [2.888, 9.849, 15.244], [6.759, 5.242, 19.617], [0.256, 6.23, 14.196], [6.759, -0.007, 19.611], [5.01, 5.573, 21.428], [-0.26, 2.713, 19.413], [3.257, 1.464, 20.997], [3.502, 6.619, 16.374], [1.506, 0.324, 21.414], [2.176, 2.047, 13.949], [5.004, 2.761, 21.381], [4.542, 1.362, 17.206], [1.516, 8.016, 21.36], [3.275, 7.966, 19.408], [-0.248, 1.465, 20.996], [5.828, 5.782, 14.501], [3.266, 6.718, 20.996], [8.681, 6.858, 17.325], [8.511, 8.014, 21.374], [8.462, 9.427, 17.71], [1.512, 5.577, 21.42], [1.499, 2.763, 21.363], [5.011, 9.378, 19.892], [6.925, 8.091, 17.155], [8.507, 0.318, 21.422], [3.26, -0.007, 19.602], [5.016, 8.015, 21.372], [6.459, 2.238, 17.298], [4.7, 10.13, 16.13], [5.01, 4.128, 19.904], [5.225, 9.204, 17.763], [3.06, 2.754, 17.344], [1.404, 3.864, 17.794], [4.792, 5.281, 16.137], [5.002, 0.318, 21.42], [9.095, 5.237, 14.706], [6.313, 6.216, 17.063], [6.755, 1.464, 21.004], [8.441, 1.572, 17.416], [8.506, 9.378, 19.895], [-0.072, 9.853, 15.887], [8.514, 5.571, 21.426], [3.265, 2.714, 19.415], [0.69, 7.126, 15.871], [3.263, 5.24, 19.612], [-0.244, 8.255, 17.211], [7.762, 1.614, 11.14], [4.849, 3.899, 17.776], [6.517, 0.642, 15.862], [8.498, 2.762, 21.38], [6.753, 2.711, 19.419], [1.509, 9.382, 19.888], [1.538, 8.813, 17.831], [-0.243, 5.239, 19.611], [5.612, 7.564, 13.573], [1.588, 1.517, 16.744], [1.261, 0.511, 14.853], [8.928, 4.09, 17.641], [4.662, 6.313, 12.293], [9.92, 1.85, 15.317], [8.018, 5.236, 16.335], [4.372, 9.026, 12.702], [-0.245, 7.964, 19.411], [6.763, 6.718, 21.003], [-0.22, 2.596, 17.284], [6.765, 7.963, 19.414], [0.378, 7.548, 11.815], [2.33, 8.108, 16.124], [9.819, 3.457, 14.191], [6.276, 3.11, 12.463], [3.458, 3.701, 15.498], [2.748, 6.975, 18.005], [6.722, 3.647, 16.019], [5.375, 4.552, 13.072], [9.72, 10.316, 11.336], [2.606, 8.826, 13.485], [7.061, 1.21, 12.968], [2.595, 0.278, 9.14]]}, "run_times": ["melt and quench of 2 cells with the learned potential PET-MAD, 64 runs (156 atoms): 1,979 to 5,468 s each on 4 vCPUs (AMD EPYC, Intel Xeon).", "r²SCAN relaxation, 126 runs (156 atoms): 79 to 797 s each on 16 vCPUs (AMD EPYC, Intel Xeon).", "HSE06 single point, 4 runs (156 atoms): 360 to 636 s each on 16 vCPUs (AMD EPYC, Intel Xeon)."]}